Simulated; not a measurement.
{"formula": "CaRh3Ga2", "space_group": "P6/mmm", "property": "electric field gradients and quadrupole couplings", "method": {"name": "r²SCAN", "program": "dft", "known_error": "In our tests on 74 crystals, 83 quadrupole couplings of various elements lay typically 10% from the measured ones, and within 25% four times in five, though small ones can be far off."}, "notes": ["The gradients are for atoms at rest. Vzz is the tensor's principal value of largest size. A coupling is the size of eQVzz/h, for the isotope's tabulated quadrupole moment Q (Stone, IAEA, INDC(NDS)-0833, 2021)."], "caution": "Some of these results are doubtful; see the notes after them.", "values": {"sites": {"Ca": {"Vzz_1e21_V_per_m2": 0.65, "asymmetry": 0.0, "isotope": "43Ca", "quadrupole_coupling_size_MHz": 0.644, "highest_NQR_line_MHz": 0.138}, "Rh": {"Vzz_1e21_V_per_m2": -6.47, "asymmetry": 0.8}, "Ga": {"Vzz_1e21_V_per_m2": -9.27, "asymmetry": 0.0, "Vzz_axis": "along c", "isotope": "69Ga", "quadrupole_coupling_size_MHz": 38.3, "highest_NQR_line_MHz": 19.2}}}, "structure": {"cell": {"a": 5.587, "c": 3.791}, "sites": [["Ca", "1a", 0, 0, 0], ["Rh", "3g", 0.5, 0, 0.5], ["Ga", "2c", "1/3", "2/3", 0]], "relaxed_in": "r²SCAN", "starting_structure": "a calculated one from the Open Quantum Materials Database"}, "ground_state": {"method": "r²SCAN", "program": "dft", "energy_above_hull_meV_per_atom": 3, "magnetic_order": "none"}, "notes_on_the_results": {"notes": ["By Löwdin's projections, Ga's p orbital along the axis of Vzz holds 0.82 electrons, and the two across it 0.69 each on average. These counts move charge from anions to cations, so they compare only between sites with like neighbours, and to about 0.03 electron. In our tests an imbalance of under 0.2 electron followed the gradient poorly.", "At Ca and Rh, a coarser mesh of k-points may change the gradient by up to a quarter, or by 0.04 × 10²¹ V/m² where it is small."]}, "run_times": {"this_property": ["r²SCAN single point with electric field gradients (6 atoms, 4,950 k-points): 12 s on 16 vCPUs (AMD EPYC).", "r²SCAN single point with electric field gradients (6 atoms, 2,448 k-points): 19 s on 4 vCPUs (AMD EPYC).", "r²SCAN single point (6 atoms, 1,053 k-points): 14 s on 4 vCPUs (AMD EPYC).", "Together these used 5.4 vCPU-minutes."]}}